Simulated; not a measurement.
{"formula": "Mo3S3I", "space_group": "R-3", "property": "Bader charges", "method": {"name": "r²SCAN, with Bader's analysis of the density", "program": "our DFT code", "known_error": "In our tests on over 100 crystals, our DFT code's and VASP's mean charges of an element differed by 0.01 e in the median, and by about 0.3 e at most, in perchlorates, where our DFT code's match a calculation with all the electrons."}, "notes": ["A Bader charge is not an oxidation state: in a salt it's usually smaller, and in an alloy it also counts how the atoms share the space.", "Our own script averages the atoms' charges, and gives any maximum of the density on a bond between two like atoms of a non-metal or metalloid to those atoms.", "Electrons between the atoms, as in an electride, count as an atom's unless the density has a maximum there.", "The values leave out spin–orbit coupling."], "caution": "The crystal's structure or ground state is in some doubt; see the notes after the results.", "structure": {"cell": {"a": 9.816, "c": 10.514}, "sites": [["Mo", "18f", 0.0107, 0.1652, 0.3975], ["S", "18f", 0.0341, 0.392, 0.2616], ["I", "6c", 0, 0, 0.1775]], "relaxed_in": "r²SCAN", "starting_structure": "a calculated one from the Materials Cloud three-dimensional crystals database, as copied in the data set Massive Atomic Diversity"}, "values": {"mean_charges_e": {"Mo": 0.98, "S": -0.89, "I": -0.29}, "mean_basin_volumes_Å3": {"Mo": 13.5, "S": 23.5, "I": 35.1}}, "ground_state": {"method": "r²SCAN", "program": "our DFT code", "energy_above_hull_meV_per_atom": 14, "magnetic_order": "ferromagnetic", "kind_of_order_is_decided_in_this_method": false}, "notes_on_the_results": {"notes": ["The remaining notes are on the crystal's structure and ground state.", "The magnetic order is undecided, since the lowest states are too close to rank with confidence. DFT often gives a metal weak moments that the real one lacks, so this one's may not be real."]}, "run_times": {"this_property": ["Our DFT code, r²SCAN single point with Bader charges (14 atoms, 320 k-points, spin-polarised): 45 s on 16 vCPUs (AMD EPYC)."]}}